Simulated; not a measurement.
{"formula": "YAlTeO6", "space_group": "P-31c", "property": "phonon spectrum", "method": {"name": "harmonic phonons by finite displacements in r²SCAN", "program": "The DFT code for the forces and phonopy 4.13 for the interpolation, with our own scripts for the force constants and sums", "known_error": "In our tests of r²SCAN on insulators without moments, the highest optical frequency at Γ, without any longitudinal shift, was typically 1.3% from the measured one (91 crystals) and the entropy at 298 K 1.2% (62), with nine in ten within about 6 and 4%, but one soft polar mode was 30% too low."}, "notes": ["The force constants are from frozen waves at 4 distinct wavevectors, on a superlattice that is at least 10 Å across.", "The LO–TO splitting is from Born charges and ε∞ found by perturbation theory with r²SCAN.", "The optical frequencies at Γ are without the shift of the longitudinal modes.", "The sums over the modes are given whether or not the crystal survives to each temperature, and leave out anharmonicity and thermal expansion.", "An instability between the calculated wavevectors could be missed, as could a weak one to a uniform strain.", "The Debye temperature is that of a Debye spectrum with the same mean frequency, and can lie far from the usual one, which rests on the sound waves.", "The dispersion's lines are in the reciprocal axes of the conventional cell, and run from Γ up to the wave that doubles the primitive cell. A point with * is interpolated, which is least sure for the lowest branches, and can make a real mode imaginary. At ζ = 0 the longitudinal modes have their shift for that direction.", "The values leave out spin–orbit coupling.", "The remaining notes are on the crystal's structure and ground state.", "The gap in r²SCAN is typically 20 to 30% too narrow, by our tests."], "values": {"has_imaginary_modes": false, "highest_frequency_cm-1": 792, "optical_frequencies_at_gamma_cm-1": [109, 109, 142, 142, 152, 172, 172, 185, 240, 240, 240, 243, 244, 277, 277, 341, 341, 347, 358, 358, 363, 370, 395, 427, 427, 447, 447, 468, 468, 468, 468, 535, 535, 544, 548, 548, 580, 602, 602, 619, 620, 620, 625, 650, 698, 698, 709, 709, 739, 739, 790], "highest_longitudinal_frequency_at_gamma_cm-1": 792, "frequencies_at_zone_boundary_cm-1": {"A": [67, 67, 67, 67, 102, 102, 162, 162, 162, 162, 232, 232, 254, 254, 258, 258, 258, 258, 351, 351, 351, 351, 359, 359, 388, 388, 437, 437, 437, 437, 468, 468, 468, 468, 542, 542, 542, 542, 582, 582, 610, 610, 610, 610, 622, 622, 704, 704, 704, 704, 739, 739, 791, 791], "M": [68, 102, 106, 133, 140, 152, 159, 161, 168, 188, 200, 218, 224, 239, 267, 275, 283, 287, 317, 319, 325, 340, 357, 359, 363, 370, 414, 418, 433, 453, 493, 493, 496, 500, 522, 526, 545, 550, 585, 586, 615, 629, 641, 650, 658, 658, 664, 665, 688, 695, 742, 746, 751, 755], "L": [107, 107, 110, 110, 136, 136, 157, 157, 182, 182, 211, 211, 228, 228, 268, 268, 291, 291, 320, 320, 330, 330, 355, 355, 370, 370, 414, 414, 445, 445, 493, 493, 499, 499, 525, 525, 548, 548, 584, 584, 625, 625, 638, 638, 658, 658, 664, 664, 696, 696, 744, 744, 752, 752]}, "dispersion_cm-1": {"(ζ, 0, 0)": {"ζ = 0": [0, 0, 0, 109, 109, 142, 142, 152, 172, 185, 203, 240, 240, 242, 243, 244, 277, 277, 341, 347, 358, 358, 358, 363, 370, 395, 427, 440, 447, 447, 468, 468, 468, 479, 535, 544, 548, 548, 580, 597, 602, 619, 620, 620, 625, 650, 667, 698, 709, 709, 739, 739, 780, 790], "ζ = 1/4*": [60, 87, 97, 123, 130, 140, 152, 155, 171, 180, 187, 221, 225, 234, 251, 261, 279, 280, 330, 339, 342, 354, 361, 364, 384, 389, 413, 426, 431, 440, 482, 487, 490, 492, 524, 531, 551, 561, 561, 594, 615, 618, 629, 637, 644, 650, 666, 686, 698, 702, 739, 745, 765, 771], "ζ = 1/2": [68, 102, 106, 133, 140, 152, 159, 161, 168, 188, 200, 218, 224, 239, 267, 275, 283, 287, 317, 319, 325, 340, 357, 359, 363, 370, 414, 418, 433, 453, 493, 493, 496, 500, 522, 526, 545, 550, 585, 586, 615, 629, 641, 650, 658, 658, 664, 665, 688, 695, 742, 746, 751, 755]}, "(ζ, ζ, 0)": {"ζ = 0": [0, 0, 0, 109, 109, 142, 142, 152, 172, 185, 203, 240, 240, 242, 243, 244, 277, 277, 341, 347, 358, 358, 358, 363, 370, 395, 427, 440, 447, 447, 468, 468, 468, 479, 535, 544, 548, 548, 580, 597, 602, 619, 620, 620, 625, 650, 667, 698, 709, 709, 739, 739, 780, 790], "ζ = 1/3*": [108, 108, 130, 130, 144, 157, 157, 163, 177, 182, 182, 188, 237, 247, 247, 253, 292, 292, 306, 306, 333, 333, 366, 366, 386, 395, 416, 424, 424, 425, 486, 486, 506, 507, 513, 513, 547, 551, 588, 588, 631, 631, 635, 653, 653, 660, 660, 664, 694, 694, 743, 744, 749, 749], "ζ = 1/2": [68, 102, 106, 133, 140, 152, 159, 161, 168, 188, 200, 218, 224, 239, 267, 275, 283, 287, 317, 319, 325, 340, 357, 359, 363, 370, 414, 418, 433, 453, 493, 493, 496, 500, 522, 526, 545, 550, 585, 586, 615, 629, 641, 650, 658, 658, 664, 665, 688, 695, 742, 746, 751, 755]}, "(0, 0, ζ)": {"ζ = 0": [0, 0, 0, 109, 109, 142, 142, 152, 172, 172, 230, 240, 240, 243, 244, 250, 277, 277, 341, 341, 358, 358, 363, 368, 370, 395, 427, 427, 447, 447, 468, 468, 468, 468, 535, 535, 548, 548, 580, 586, 602, 602, 619, 620, 620, 625, 698, 698, 709, 709, 739, 739, 790, 792], "ζ = 1/4*": [35, 35, 54, 95, 95, 138, 150, 150, 169, 169, 231, 235, 245, 245, 251, 253, 271, 271, 344, 344, 356, 356, 358, 365, 379, 393, 430, 430, 444, 444, 468, 468, 468, 468, 537, 537, 546, 546, 580, 585, 604, 604, 617, 617, 620, 624, 700, 700, 707, 707, 739, 739, 790, 791], "ζ = 1/2": [67, 67, 67, 67, 102, 102, 162, 162, 162, 162, 232, 232, 254, 254, 258, 258, 258, 258, 351, 351, 351, 351, 359, 359, 388, 388, 437, 437, 437, 437, 468, 468, 468, 468, 542, 542, 542, 542, 582, 582, 610, 610, 610, 610, 622, 622, 704, 704, 704, 704, 739, 739, 791, 791]}}, "density_of_states": {"bin_width_cm-1": 40, "percent_of_modes": [0, 1, 5, 7, 6, 6, 5, 4, 8, 5, 6, 2, 7, 6, 4, 7, 7, 5, 6, 2]}, "mean_frequency_cm-1": 420, "mean_frequency_by_element_cm-1": {"Y": 172, "Al": 423, "Te": 269, "O": 486}, "debye_temperature_of_the_mean_frequency_K": 805, "widest_gap_cm-1": 15, "branch_groups": [{"branches": 30, "range_cm-1": [0, 453], "kinetic_energy_percent": {"O": 53, "Y": 20, "Te": 16, "Al": 11}}, {"branches": 20, "range_cm-1": [468, 709], "kinetic_energy_percent": {"O": 83, "Al": 12}}, {"branches": 4, "range_cm-1": [716, 792], "kinetic_energy_percent": {"O": 91}}], "zero_point_energy_meV_per_atom": 78.1, "vibrational_free_energy_meV_per_atom": {"50 K": 78, "100 K": 77, "200 K": 70, "298 K": 58, "600 K": -15, "1000 K": -166}, "vibrational_entropy_J_per_K_mol_atoms": {"50 K": 0.7, "100 K": 3.2, "200 K": 9.5, "298 K": 15.6, "600 K": 29.9, "1000 K": 41.9}, "isochoric_heat_capacity_J_per_K_mol_atoms": {"50 K": 1.8, "100 K": 5.8, "200 K": 13.0, "298 K": 17.6, "600 K": 22.6, "1000 K": 24.0}, "isochoric_specific_heat_at_298_K_J_per_g_K": 0.465, "mean_on_site_force_constant_N_per_m": {"Y": 189, "Al": 321, "Te": 814, "O": 254}, "rms_displacement_along_one_axis_at_298_K_Å": {"Y": 0.067, "Al": 0.063, "Te": 0.053, "O": 0.073}, "rms_displacement_along_one_axis_at_0_K_Å": {"Y": 0.036, "Al": 0.043, "Te": 0.028, "O": 0.052}, "rms_displacement_by_axis_at_298_K_Å": {"Y": {"c": 0.059, "perpendicular to c": 0.071}, "Al": {"c": 0.072, "perpendicular to c": 0.059}, "Te": {"c": 0.058, "perpendicular to c": 0.05}, "O": {"c": 0.076, "perpendicular to c": 0.072}}}, "structure": {"cell": {"a": 5.017, "c": 9.79}, "sites": [["Y", "2b", 0, 0, 0], ["Al", "2c", "1/3", "2/3", 0.25], ["Te", "2d", "2/3", "1/3", 0.25], ["O", "12i", 0.002, 0.3666, 0.1421]], "relaxed_in": "r²SCAN", "starting_structure": "a calculated one from the Alexandria database"}, "ground_state": {"method": "r²SCAN", "program": "dft", "energy_above_hull_meV_per_atom": 0, "magnetic_order": "none"}, "notes_on_the_results": {"notes": ["The zone's boundary is listed only where a wave doubles the cell. The softest mode there has 39% of its kinetic energy on Te, 28% on O and 24% on Y, and moves the atoms mostly perpendicular to c."]}, "run_times": {"this_property": ["r²SCAN single point (18 atoms, 96 k-points): 10 s on 4 vCPUs (AMD EPYC).", "r²SCAN single point, 47 runs: from 6 s (18 atoms, 96 k-points) to 37 s (36 atoms, 48 k-points) on 16 vCPUs (AMD EPYC), summing to 16 min.", "r²SCAN DFPT permittivity and Born charges with their ground state (18 atoms, 48 k-points, further k-points of its own for the field's response): 13 s on 16 vCPUs (AMD EPYC).", "phonopy, phonon spectrum and thermal properties from given force constants (18 atoms): 7 s on 4 vCPUs (AMD EPYC).", "phonopy, phonon density of states from given force constants (18 atoms): 4 s on 4 vCPUs (AMD EPYC).", "phonopy, phonon dispersion from given force constants (18 atoms): 2 s on 4 vCPUs (AMD EPYC).", "Together these used 4.3 vCPU-hours."]}}